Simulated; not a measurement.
{"formula": "Sr3N2", "space_group": "C2/m", "property": "orbital make-up of the electronic states", "method": {"name": "r²SCAN, with Löwdin's projections of the states", "program": "our DFT code", "known_error": "In our tests on 61 crystals, our DFT code and VASP agreed within 0.05 eV on a centre and 1 point on a share nine times in ten, but another choice of orbitals often changes a share by 10 to 60% of itself, and typically moves a centre by 0.1 eV, or by 0.3 for an early metal's d and 0.7 for a metal's p."}, "notes": ["Our DFT code projects the states on free atoms' orbitals, made orthogonal by Löwdin's method, and our own script averages over energy, so counts and shares are approximate.", "A shell's centre is the mean energy of the middle 80% of its filled states, over all its element's atoms, and its marks are the means around their 10% and 90% points. Its count includes its share of the bonds, so a formally empty shell has one too.", "What a shell has below the lowest energy that is counted, as in the 2s bands of N, O and F, is left out, so its count can be short.", "Energies are from the valence-band top, and states are counted down to −12 eV. A shell may have gaps between its marks, so its centre is a mean and needn't be a level. Weight in a distant band can pull a mark far out, and the centre too.", "The shares of the highest filled and the lowest empty state are means over any states that are degenerate with them. Those within 0.3 eV can differ, since a flatter band nearby can outweigh that state.", "The empty d shell of Sr is projected on for the shares, and not for the counts.", "The d shell of Sr is wide enough to take in part of the neighbours' states, so its weight in the filled states can be too high.", "The remaining notes are on the crystal's structure and ground state.", "The gap in r²SCAN is typically 20 to 30% too narrow, by our tests."], "caution": "Some of these results are doubtful; see the notes after them.", "values": {"filled_shells": {"N 2p": {"electrons_per_atom": 4.8, "centre_eV": -0.8, "lower_mark_eV": -1.6, "upper_mark_eV": -0.3}}, "shares_within_0.3_eV_of_the_valence_band_top_percent": {"N 2p": 81, "Sr 4d": 13, "the rest": 6}, "shares_within_0.3_eV_of_the_conduction_band_bottom_percent": {"Sr 4d": 10, "N 2p": 10, "the rest": 80}, "shares_of_the_highest_filled_state_percent": {"N 2p": 88, "Sr 4d": 7, "the rest": 4}, "shares_of_the_lowest_empty_state_percent": {"Sr 4d": 8, "N 2p": 4, "the rest": 87}}, "structure": {"cell": {"a": 15.897, "b": 4.059, "c": 10.064, "beta": 100.67}, "sites": [["Sr", "2a", 0, 0, 0], ["Sr", "4i", 0.0273, 0, 0.658], ["Sr", "4i", 0.2913, 0, 0.3815], ["Sr", "4i", 0.3277, 0, 0.0385], ["Sr", "4i", 0.3717, 0, 0.7262], ["N", "4i", 0.1419, 0, 0.4881], ["N", "4i", 0.1802, 0, 0.128], ["N", "4i", 0.4704, 0, 0.1899]], "relaxed_in": "r²SCAN", "starting_structure": "a guess, made by putting other elements into another crystal's structure, and relaxing or resizing it with learned potentials"}, "ground_state": {"method": "r²SCAN", "program": "our DFT code", "energy_above_hull_meV_per_atom": 56, "magnetic_order": "none"}, "notes_on_the_results": {"notes": ["The rest of the states lies in shells that aren't named, such as most elements' outer s, or in no orbital, as between the atoms. At the conduction-band bottom it is so large that the named shells are a poor description. Most metals' empty p shells aren't projected on, so their neighbours' counts and shares take in part of that weight.", "The remaining notes are on the crystal's structure and ground state.", "Another structure of this formula, one from the Materials Project in space group Ia-3, lies 35 meV per atom below the crystal."]}, "run_times": {"this_property": ["Our DFT code, r²SCAN single point with density of states, 2 runs (15 atoms, 147 k-points, 1,176-point k-mesh for the density of states): 87 to 97 s each on 16 vCPUs (Intel Xeon).", "Of these, the runs added for the analysis of the shells (methods run: r²SCAN) used 26 vCPU-minutes.", "Of these, the runs added for the analysis of the band edges (methods run: r²SCAN) used 23 vCPU-minutes.", "A calculation may also rest on runs that weren't added for it."]}}